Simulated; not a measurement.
{"formula": "SeS2", "space_group": "P1", "property": "point defect", "of": {"defect": "S vacancy", "site_is_one_of": [["S", "1a", 0.1636, 0.3077, 0.3815], ["S", "1a", 0.5703, 0.2996, 0.8747], ["S", "1a", 0.7155, 0.5695, 0.7451], ["S", "1a", 0.752, 0.5701, 0.4123]]}, "method": {"name": "r²SCAN+rVV10 supercell at one k-point, searched from several starting structures in PBEsol, corrected for its size, and set against HSE06's band edges", "program": "VASP 6.6.1, with our DFT code for the band edges and the permittivity, and pydefect 0.10.1 for the correction", "known_error": "Seven anion vacancies' levels were 0.6 eV from measured ones on average; formation energies were 0.5 eV off for Schottky and Frenkel pairs, nearly all in halides, and a like calculation of neutral oxygen vacancies was 0.8 eV off."}, "notes": ["Charges from +4 to 0 were calculated, in a supercell of 48 atoms whose images lie 11.1 Å apart. There, at one mean-value k-point, away from Γ, VASP relaxed 13 defect structures with PBEsol, and then, with r²SCAN+rVV10, the best at each charge that the defect held. A relaxation stops, often at its first step in the second functional, once it is predicted to gain under 4 meV more in the first or 8 meV in the second, and that gain is counted. One that runs out of steps may have up to 50 meV left. The size correction (after Kumagai and Oba) uses a static permittivity of 4.3 to 6.1 by axis. Of the four sites that S has, only three were calculated.", "The remaining notes are on the crystal's structure and ground state.", "The gap in r²SCAN+rVV10 is typically 20 to 30% too narrow, by our tests."], "caution": "Some of these results are doubtful; see the notes after them.", "values": {"stable_charges": null, "transition_levels": null, "formation_energy_with_fermi_level_at_valence_band_top_eV": null, "formation_energy_with_fermi_level_in_mid_gap_eV": null}, "structure": {"cell": {"a": 4.532, "b": 6.285, "c": 6.257, "alpha": 78.89, "beta": 88.56, "gamma": 69.65}, "sites": [["Se", "1a", 0, 0, 0], ["Se", "1a", 0.0176, 0.0066, 0.3744], ["S", "1a", 0.1636, 0.3077, 0.3815], ["S", "1a", 0.5703, 0.2996, 0.8747], ["S", "1a", 0.7155, 0.5695, 0.7451], ["S", "1a", 0.752, 0.5701, 0.4123]], "relaxed_in": "r²SCAN+rVV10", "starting_structure": "a calculated one from the Alexandria database"}, "ground_state": {"method": "r²SCAN+rVV10", "program": "our DFT code", "energy_above_hull_meV_per_atom": 45, "magnetic_order": "none"}, "notes_on_the_results": {"notes": ["The band edges are HSE06's, by our DFT code, 2.4 eV apart. Aligned by the mean electrostatic potential, HSE06's valence-band top lies 0.36 eV below r²SCAN+rVV10's, and its conduction-band bottom 0.34 eV above r²SCAN+rVV10's, whose gap is 1.74 eV with the supercell's settings. Unless it is said below, a deep level stays put while those edges move, so its depth changes by that edge's shift.", "The defect's levels aren't settled, since at a charge of +4, +2 and +1 the whole cell rearranged. Started from the same rearrangement, the perfect supercell falls by 0.17 eV in PBEsol, so at the search's rough settings the crystal itself isn't stable.", "The study goes on without counting those runs of the defect, so none of the numbers below is settled. That leaves no calculated state at a charge of +4, +2 and +1, though one there may be stable. It may lie far lower, so any formation energy below may be far too high, and any charge beyond those that were calculated is a guess. Started from the distortion around one of the defect's states, the perfect supercell falls by 0.17 eV in PBEsol, and each state's energy may hold a gain of that kind. The states that are counted give no level in the gap.", "At a charge of 0, its nearest S (at first 2.05 Å away) moves about 0.15 Å inwards, and its nearest Se (at first 2.22 Å away) moves about 0.2 Å inwards, and one S and one Se have formed a bond of 2.28 Å.", "Formation energy, not settled: 0.64 eV with the Fermi level in mid-gap (0.64 eV at the valence-band top and 0.64 eV at the conduction-band bottom), under the conditions of growth that favour the defect most, with a chemical potential, counted from the element at 0 K, of 0.00 eV for S, in equilibrium with elemental S. These energies put the crystal 45 meV per atom above its competing phases of other formulas, so it is taken as level with them, which narrows the chemical potentials' range or fixes them.", "At a charge of +4, +2 and +1 at least one starting structure didn't settle, or rearranged the whole cell, and is left out. It didn't settle on every site, so a lower one may have been missed. No run was made at a negative charge, since the search stops where PBEsol shows no level of the defect's own for more electrons, so such a state isn't ruled out.", "These further numbers aren't settled. A state at a charge of +2 isn't counted, since the whole cell rearranged. A state at a charge of +1 isn't counted, since the whole cell rearranged, and some of the charge is in a band. If they are counted, then by r²SCAN+rVV10's own states, at +2, +1 and 0, the uncounted state at a charge of +2 misses being stable by 0.70 eV, and the uncounted state at a charge of +1 misses being stable by 0.15 eV. A carrier in a wide orbital is counted from its band edge there, and moves with it from r²SCAN to HSE06. The energy of so spread a hole depends on the cell. At its one k-point, the perfect crystal's highest filled level lies 0.05 eV below the valence-band top. A rearranged cell's energy may include the 0.17 eV that the perfect supercell gains too."]}, "run_times": {"this_property": ["Our DFT code, r²SCAN single point, 2 runs (6 atoms): 8 s (60 k-points) and 18 s (240 k-points) on 4 vCPUs (AMD EPYC).", "Our DFT code, r²SCAN single point with band energies (6 atoms, 60 k-points, bands at 214 k-points): 9 s on 16 vCPUs (AMD EPYC).", "Our DFT code, r²SCAN single point with band energies, 2 runs (6 atoms, 60 k-points): 6 s (bands at 15 k-points) and 12 s (bands at 75 k-points) on 4 vCPUs (AMD EPYC).", "Our DFT code, HSE06 single point with band energies (6 atoms, 60 k-points, bands at 6 k-points): 63 s on 16 vCPUs (AMD EPYC).", "Our DFT code, r²SCAN single point with band energies (6 atoms, 112 k-points, bands at 4 k-points): 12 s on 4 vCPUs (AMD EPYC).", "Our DFT code, r²SCAN DFPT Γ-point phonons, permittivity and Born charges with their ground state (6 atoms, 96 k-points, further k-points of its own for the field's response): 28 s on 16 vCPUs (AMD EPYC).", "pydefect, finite-size charge corrections, 12 runs: 2 to 3 s each on 4 vCPUs, summing to 25 s.", "Its runs, timed or not, include those on the perfect crystal, and any on an element, but not those behind its hull of competing phases."]}}